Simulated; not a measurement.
{"formula": "Cd3SeS2", "space_group": "Fdd2", "property": "surface energy and band edges", "of": {"face": "(0 1 0)", "termination": "Cd2SeS, with Cd at 1.98 Å beneath it as cut"}, "method": {"name": "r²SCAN+rVV10 on a slab, with HSE06 for the band edges that are marked so", "program": "dft", "known_error": "In our tests on ten faces, ionisation energies were on average 0.4 eV off in HSE06 and 0.8 in r²SCAN, and up to 1.1 and 1.7 too low (MgO), and seven faces' affinities 0.3 and 0.4 eV off on average, and up to 0.9 and 1.2; the surface energy is untested."}, "notes": ["The cut breaks 4.0 Cd–S (2.54 Å) and 4.0 Cd–Se (2.63 Å) bonds per nm², for the two new faces together.", "The slab is bare and stoichiometric. A learned potential (PET-OMat) chose its cut and starting positions, from which r²SCAN+rVV10 relaxed it, with its middle held. A reconstruction may have been missed.", "The remaining notes are on the crystal's structure and ground state.", "The gap in r²SCAN+rVV10 is typically 20 to 30% too narrow, by our tests."], "values": {"surface_energy_J_per_m2": 0.53, "ionisation_energy_eV": 6.22, "electron_affinity_eV": 4.9, "ionisation_energy_hse06_eV": 6.54, "electron_affinity_hse06_eV": 4.65, "gap_at_face_eV": 1.32, "tensile_surface_stress_averaged_over_directions_N_per_m": 0.3, "outer_atoms_move_out_from_slab_middle_A": {"Cd": -0.48, "Se": 0.25, "S": 0.13}}, "structure": {"cell": {"a": 8.391, "b": 25.18, "c": 11.857}, "sites": [["Cd", "16b", 0.0003, 0.2462, 0], ["Cd", "16b", 0.007, 0.0815, 0.5045], ["Cd", "16b", 0.0073, 0.4174, 0.5066], ["Se", "16b", 0.0007, 0.3317, 0.1283], ["S", "8a", 0, 0, 0.1292], ["S", "8a", 0, 0, 0.6293], ["S", "16b", 0.0004, 0.1656, 0.1284]], "relaxed_in": "r²SCAN+rVV10", "starting_structure": "a calculated one from the Alexandria database", "slab": {"atoms": 48, "thickness_A": 25.2, "surface_cell": {"a": 7.26, "b": 7.26, "gamma": 109.4}}}, "ground_state": {"method": "r²SCAN+rVV10", "program": "dft", "energy_above_hull_meV_per_atom": 5, "magnetic_order": "none"}, "run_times": {"this_property": ["The learned potential PET-OMat, first guess at the structure, which DFT may not use (24 atoms): 11 s on 4 vCPUs (AMD EPYC).", "The learned potential PET-OMat, screening and relaxations of candidate slabs, 3 runs (at most 128 atoms): from 72 s (1 face) to 9.2 min (15 faces) on 16 vCPUs, summing to 12 min.", "r²SCAN+rVV10 relaxation in a fixed cell, 6 runs (cell with vacuum): from 23 s (24 atoms, 9 k-points, 4 steps) to 3.2 min (192 atoms, 1 k-point, 4 steps) on 16 vCPUs, summing to 11 min.", "r²SCAN+rVV10 single point, 4 runs (24 atoms): from 23 s (4 k-points, cell with vacuum) to 45 s (9 k-points, cell with vacuum) on 4 vCPUs (AMD EPYC), summing to 2.4 min.", "r²SCAN+rVV10 single point, 9 runs: from 27 s (24 atoms, 48 k-points) to 5.1 min (192 atoms, 4 k-points, cell with vacuum) on 16 vCPUs (AMD EPYC), summing to 17 min.", "r²SCAN+rVV10 single point with band energies, 2 runs (cell with vacuum): 79 s (48 atoms, 9 k-points, bands at 20 k-points) and 6.9 min (120 atoms, 4 k-points, bands at 14 k-points) on 16 vCPUs (AMD EPYC).", "r²SCAN+rVV10 single point with band energies, 2 runs (24 atoms, bands at 1 k-point): 16 s (15 k-points) and 28 s (32 k-points) on 4 vCPUs (AMD EPYC).", "r²SCAN+rVV10 single point with band energies (192 atoms, 4 k-points, bands at 14 k-points, cell with vacuum): 15 min on 32 vCPUs (AMD EPYC).", "HSE06 single point (24 atoms, 32 k-points): 52 s on 32 vCPUs (AMD EPYC).", "HSE06 single point, 3 runs (cell with vacuum): from 36 s (24 atoms, 4 k-points) to 4.7 min (120 atoms, 1 k-point) on 16 vCPUs, summing to 8.2 min.", "Together these used 24 vCPU-hours.", "These runs were for 3 cuts of its faces together."]}}